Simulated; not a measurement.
{"property": "binding of a point defect to a dislocation", "host": "ZnO", "host_structure": "wurtzite", "dislocation": "threading screw (c-type) dislocation", "burgers_vector": "[0001], 5.21 Å long", "line": "[0001]", "form": "a bonding from a further search", "defect": "Se in place of O", "series": ["Substitutes for O, and its vacancy, at the threading screw (c-type) dislocation in ZnO, by defect", "Se in place of O at the dislocations of ZnO, by dislocation"], "definition": "The defect's energy in the perfect crystal less that at its best place found at the core, each over the same cell without it, so that a positive value means attraction. The defect is defined by the atoms added and removed, and may take any shape. The main value has the Fermi level at the middle of each method's own gap, and on each side the charge that HSE06 makes stable there, among those found. The cores' own bands keep their filling.", "cell": "A periodic cell of 672 atoms, 10.4 Å long along the line, has two straight dislocations of opposite sign. Each lies 19 Å from the nearest other, and the cell was strained to cancel its mean stress, except along the line. One dislocation takes the defect.", "method": "Plane-wave PAW DFT in our DFT code, at 0 K, with no vibrations or spin–orbit coupling. Every run has a cutoff of 330 eV (the middle of its fade, and below the program's default for many elements) and Gaussian smearing of 0.01 eV. r²SCAN relaxed the structures, at its own lattice. The values in HSE06 and a dielectric-dependent r²SCAN hybrid (23.0% exact exchange, which is 1/ε∞ in r²SCAN) are single points on those. Each supercell's energy follows our DFT code's search for lower electronic states, magnetic ones included. The reference is a perfect supercell of 672 atoms with the same length along the line. Forces are under 0.02 eV/Å, at the k-point (¼, ¼, ¼). Charged cells have Kumagai and Oba's correction, with r²SCAN's static permittivity (a mean of 9.1), and the two cells are aligned by the potential at the atoms farthest from the cores. A charge counts only where our own test finds its carriers bound to the defect, and not spread through the cell or along a core. A carrier that only a hybrid's own relaxation would trap is missed.", "search": "At the core the learned potential PET-MAD made 62 relaxations, from unlike sites and from random leaps. At each charge of the main search another learned potential relaxed 42 starts. DFT relaxed 14 structures: the lowest of those and some sites picked for their strain or bonding, and at other charges its own lowest and some with a bond opened. The perfect crystal was searched likewise, with 7 in DFT.", "known_errors": "This kind of calculation missed its small check against measurements. In Si, r²SCAN binds neutral O 44% and neutral B 90% more strongly than measured, and neutral Au 53% more weakly, though measurements average over sites. A weaker check of sites, mostly against images of nitride alloys, passed with 9 of 10: in eight cases in GaN, AlN and diamond (four from one experiment) r²SCAN puts the solute on the observed side of the core, as its size alone would, and in GaN it picks the dislocation that gathers more Al, but not the one that gathers more Mg. Binding energies in other hosts, and the charge levels, are unchecked. In 15 repeats, a cell with 1.8 times the atoms changed r²SCAN's binding by 0.025 eV (3%) on average, and by up to 0.08 eV (20%) for a charged dopant in GaAs. In 5, a longer line changed it by 0.016 eV (1%) on average. In 29 random cases, two searches from different seeds, one twice as wide and neither with exchanges of atoms, gave main values within 0.05 eV in 25. For a vacancy and an interstitial in SiC they differed by 0.6 and 0.7 eV (19 and 66%). In 6 cases the energy at some charge differed by over 0.1 eV, so the other charges and the levels are less sure. On 67 bindings in 14 semiconductors, r²SCAN in VASP differed by 0.024 eV (2%) on average, and at most by 0.18 eV (43%), for Cu in InP. That leaves out five in which VASP ended in another spin state, and those in which it gave no value. In 58 tests of r²SCAN, PBEsol and RPBE on small cells, these settings gave forces within 0.5% of those at 600 eV with the default cores.", "doubts": ["Some of these results are doubtful; see the notes after them."], "charge": {"at_the_core": 2, "in_the_perfect_crystal": 0}, "binding_energy_eV": {"r²SCAN": 1.57, "HSE06": 2.25, "dielectric-dependent r²SCAN hybrid": 2.15}, "by_charge": {"+2": {"r²SCAN at the core": "1 O at 1.83 Å, 0.0 μB", "r²SCAN in the perfect crystal": "1 O + 1 Zn at 1.93–2.40 Å, 0.0 μB, and metastable, as freeing carriers to a band gains 1.20 eV"}, "+1": {"r²SCAN at the core": "6 Zn + 2 O at 2.51–3.12 Å, 1.0 μB", "r²SCAN in the perfect crystal": "leaves holes in a band"}, "0": {"r²SCAN at the core": "6 Zn + 2 O at 2.50–3.09 Å, 0.0 μB", "r²SCAN in the perfect crystal": "4 Zn at 2.34–2.36 Å, 0.0 μB", "binding_eV": {"r²SCAN": 2.0, "HSE06": 2.14}}, "−2": {"r²SCAN at the core": "not calculated", "r²SCAN in the perfect crystal": "leaves electrons in a band"}}, "charge_levels": {"about": "Transitions between the charges that count, in eV above the perfect crystal's valence edge, so with no shallow, hydrogen-like ones. HSE06 has only the charges that r²SCAN makes stable, or nearly so, in or near its gap, at the core or in the crystal. The core's are given only within the window in which the clean core stays neutral, as judged by the clean array's bands and by opening or forming a bond to trap two carriers, with like trials of one. Here it's narrowed by a deeper trap, which separate runs found by relaxing a guest's charged form without the guest.", "r²SCAN": {"crystal's_gap": 1.26, "in_the_perfect_crystal": "none found", "window": [0.1, 1.17], "at_the_core": {"+2/0": 0.41}, "binding_eV_with_the_Fermi_level_at_the_window's_ends": [2.63, 2.0]}, "HSE06": {"crystal's_gap": 2.54, "in_the_perfect_crystal": {"+2/0": 0.26}, "window": [0.81, 2.42], "at_the_core": {"+2/0": 1.33}, "binding_eV_with_the_Fermi_level_at_the_window's_ends": [3.18, 2.14]}}, "by_place": {"about": "r²SCAN's binding at each unlike place that it relaxed, with the charge 0 there and in the perfect crystal. It leaves out 2 where the defect didn't hold that charge or the other dislocation changed, which may be lower.", "columns": ["x from the core's middle (Å)", "y", "the clean site's volume (% over the crystal's)", "nearest atoms", "binding (eV)"], "rows": [[0.8, 1.5, 17.6, "6 Zn + 2 O at 2.50–3.09 Å", 2.0], [1.4, -1.5, 3.6, "4 Zn at 2.28–2.54 Å", 1.03], [1.3, -1.3, -6.5, "1 O at 1.83 Å", 0.05], [-8.1, 9.3, 0.0, "4 Zn at 2.34–2.35 Å", 0.02, "between the dislocations"], [-1.8, -2.1, -7.3, "5 Zn + 2 O at 2.31–2.88 Å", -1.02]]}, "structures_in_r²SCAN": {"about": "Of the main states. Atoms are given in Å from the guest, with z along the line, and at the core y normal to {1-100}. The crystal's nearest neighbours are 1.97 Å apart. A Löwdin charge depends on its basis, and suits only a comparison of the two places.", "clean_core": {"period_ang": 10.42, "in_10.42_ang_of_line": {"rings_of_3_4_5_or_7_atoms": {"4": 4}, "atoms_without_their_four_usual_neighbours": {"O bonded to 3 Zn": 2, "Zn bonded to 3 O": 2}}, "shortest_and_longest_bonds_ang": {"Zn–O": [1.87, 2.15]}, "least_and_greatest_bond_angle_deg": [79, 162]}, "at_the_core": {"ang_from_the_core's_middle": 1.9, "clean_site's_Voronoi_volume_percent_over_the_crystal's": -6.5, "clean_site's_neighbours": {"Zn": 4}, "electron's_potential_energy_at_the_clean_site_over_the_far_atoms'_eV": 0.3, "ang_off_its_site": 0.93, "host_atoms_that_moved_over_0.3_bonds": 13, "Lowdin_charge_e": -0.18, "moment_added_to_the_cell_muB": 0.0, "charge_correction_eV": 0.19, "atoms": ["Se 0.00 0.00 0.00", "O -0.92 -0.19 1.58", "Zn 0.25 -2.56 0.16", "Zn 2.20 0.68 1.22", "Zn -1.65 0.84 -1.91", "O 1.62 0.05 -2.25", "Zn -1.20 2.60 0.28", "Zn 0.12 -0.96 -2.78", "Zn 0.50 -0.72 2.95", "O 0.45 -2.49 2.14", "O -2.97 -0.54 -1.46", "Zn -2.85 -0.48 1.77", "O 0.20 3.35 -0.85", "Zn 1.98 2.80 -0.53", "O 1.91 2.59 1.35", "O -1.38 2.43 2.14", "O 3.50 -0.41 0.35"]}, "in_the_perfect_crystal": {"nearest_atoms": "4 Zn at 2.34–2.36 Å", "ang_off_its_site": 0.03, "host_atoms_that_moved_over_0.3_bonds": 0, "Lowdin_charge_e": -1.11, "moment_added_to_the_cell_muB": 0.0, "relaxation_volume_from_the_cell's_pressure_ang3": 15.1, "atoms": ["Se 0.00 0.00 0.00", "Zn 0.00 -2.21 0.78", "Zn -1.91 1.10 0.78", "Zn 1.91 1.10 0.78", "Zn 0.00 0.00 -2.36", "Zn 0.00 0.00 3.18", "O 0.00 -1.93 -2.71", "O 1.67 0.97 -2.71", "O -1.67 0.97 -2.71", "O -1.68 0.97 2.73", "O 1.68 0.97 2.73", "O 0.00 -1.94 2.73", "O 3.36 0.01 0.03", "O 1.67 -2.91 0.03", "O -3.36 0.01 0.03", "O -1.69 2.90 0.03", "O 1.69 2.90 0.03", "O -1.67 -2.91 0.03"]}}, "notes_on_the_results": {"doubts": ["Atoms over two bonds from the defect moved by up to 1.6 Å, so the core has shifted or been rebuilt, and the value holds for one defect in each 10 Å of line."]}, "run_times": ["r²SCAN relaxation of the host alone in the dipole's cell, with a search for lower electronic states, in our DFT code (672 atoms): 1,068 s on 32 vCPUs (AMD EPYC).", "a search of a defect's sites and shapes, with the learned potential PET-MAD, 2 runs (672 atoms): 319 to 458 s each on 16 vCPUs (AMD EPYC).", "r²SCAN relaxation of the defect in the dipole's cell, with a search for lower electronic states, in our DFT code, 14 runs (672 atoms): 40 to 212 s each on one H100.", "relaxations with a learned potential, and not DFT, 8 runs (672 atoms): 8 to 35 s each on one shared H100.", "r²SCAN relaxation of the host after the guest has left, in the dipole's cell, with a search for lower electronic states, in our DFT code, 6 runs (672 atoms): 42 to 89 s each on one H100.", "HSE06 single point of the defect in the dipole's cell, with a search for lower electronic states, in our DFT code, 2 runs (672 atoms): 99 s each on one H100.", "HSE06 single point of the host alone in the dipole's cell, with a search for lower electronic states, in our DFT code (672 atoms): 81 s on one H200.", "r²SCAN relaxation of carriers that the clean core traps, in the dipole's cell, with a search for lower electronic states, in our DFT code, 2 runs (672 atoms): 901 to 4,729 s each on 32 vCPUs (AMD EPYC).", "r²SCAN relaxation of carriers that the clean core traps, in the dipole's cell, with a search for lower electronic states, in our DFT code, 7 runs (672 atoms): 38 to 135 s each on one H100.", "HSE06 single point of carriers that the clean core traps, in the dipole's cell, with a search for lower electronic states, in our DFT code (672 atoms): 85 s on one H100.", "dielectric-dependent r²SCAN hybrid single point of the defect in the dipole's cell, with a search for lower electronic states, in our DFT code (672 atoms): 127 s on one H100.", "dielectric-dependent r²SCAN hybrid single point of the host alone in the dipole's cell, with a search for lower electronic states, in our DFT code (672 atoms): 113 s on one H100.", "r²SCAN relaxation of the host alone in the perfect supercell, with a search for lower electronic states, in our DFT code (672 atoms): 620 s on 32 vCPUs (AMD EPYC).", "r²SCAN relaxation of the defect in the perfect supercell, with a search for lower electronic states, in our DFT code, 7 runs (672 atoms): 40 to 119 s each on one H100.", "HSE06 single point of the defect in the perfect supercell, with a search for lower electronic states, in our DFT code, 2 runs (672 atoms): 97 to 136 s each on one H100.", "HSE06 single point of the host alone in the perfect supercell, with a search for lower electronic states, in our DFT code (672 atoms): 86 s on one H200.", "dielectric-dependent r²SCAN hybrid single point of the defect in the perfect supercell, with a search for lower electronic states, in our DFT code (672 atoms): 131 s on one H100.", "dielectric-dependent r²SCAN hybrid single point of the host alone in the perfect supercell, with a search for lower electronic states, in our DFT code (672 atoms): 106 s on one H200."]}